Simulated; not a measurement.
{"formula": "CaMg14NiO16", "space_group": "P4/mmm", "property": "band gap", "method": {"name": "HSE06, without phonons or spin–orbit coupling", "program": "dft", "known_error": "In our tests on 44 magnetic insulators of 3d metals, HSE06 missed the measured gap, mostly an edge of absorption, by 0.7 eV on average, and was usually too wide."}, "notes": ["Excitations within a partly filled d shell can absorb light far below this gap.", "The remaining notes are on the crystal's structure and ground state.", "r²SCAN+U can choose the wrong magnetic order, or give one to a crystal that really has none."], "values": {"band_gap_eV": 5.53, "gap_type": null, "least_direct_gap_eV": null, "sizes_of_the_largest_moments_within_atomic_spheres_μB": {"Ni": 1.7}}, "structure": {"cell": {"a": 8.487, "c": 4.268}, "sites": [["Ca", "1a", 0, 0, 0], ["Mg", "2f", 0, 0.5, 0], ["Mg", "4j", 0.254, 0.254, 0], ["Mg", "4m", 0.256, 0, 0.5], ["Mg", "4o", 0.2519, 0.5, 0.5], ["Ni", "1c", 0.5, 0.5, 0], ["O", "1b", 0, 0, 0.5], ["O", "1d", 0.5, 0.5, 0.5], ["O", "2e", 0, 0.5, 0.5], ["O", "4k", 0.2505, 0.2505, 0.5], ["O", "4l", 0.264, 0, 0], ["O", "4n", 0.2517, 0.5, 0]], "relaxed_in": "r²SCAN+U (U = 2.4 eV on Ni)", "starting_structure": "a calculated one from the Alexandria database"}, "ground_state": {"method": "r²SCAN+U", "program": "dft", "energy_above_hull_meV_per_atom": 38, "band_gap_eV": 4.24, "magnetic_order": "antiferromagnetic"}, "notes_on_the_results": {"notes": ["Whether the gap is direct is left open, since the calculated cell, of 64 atoms, is nearly 32 copies of a smaller one, whose bands it folds together."]}, "run_times": {"this_property": ["HSE06 single point with band energies (64 atoms, 8 k-points, bands at 2 k-points, spin-polarised): 47 s on 32 vCPUs (AMD EPYC)."]}}